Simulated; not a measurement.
{"formula": "Ba2In2Se5", "space_group": "Pbca", "property": "the band gap in the modified Becke–Johnson potential, a semilocal stand-in for a hybrid", "method": {"name": "the mBJ potential, starting from the crystal as relaxed in r²SCAN+rVV10", "program": "VASP 6.6.1", "run_in": "mBJ", "in_general": "Tran and Blaha's potential (2009) is made for gaps. It is self-consistent on the ground state's structure and magnetic order, without spin–orbit coupling. In our tests against measured gaps, it erred by 0.2 eV without bias for 29 common s–p semiconductors, where r²SCAN was 0.55 too low. mBJ averaged 0.7 too low for wide-gap insulators, 0.4 for empty d shells and 1.3 for copper(I). Open d shells can be far off. VASP gives the potential and its levels, and our own scripts find the band edges.", "caveats": ["The authors of mBJ fitted its two parameters to the measured band gaps of 23 solids, and this crystal may have been among them."]}, "structure": {"cell": {"a": 12.254, "b": 13.684, "c": 13.19}, "sites": [["Ba", "8c", 0.0053, 0.1916, 0.0306], ["Ba", "8c", 0.2495, 0.6902, 0.7452], ["In", "8c", 0.0604, 0.5512, 0.1942], ["In", "8c", 0.2285, 0.0272, 0.465], ["Se", "8c", 0.002, 0.7268, 0.2162], ["Se", "8c", 0.0676, 0.5743, 0.8935], ["Se", "8c", 0.0888, 0.0262, 0.8758], ["Se", "8c", 0.2326, 0.0434, 0.146], ["Se", "8c", 0.2419, 0.212, 0.4879]], "relaxed_in": "r²SCAN+rVV10", "starting_structure": "a measured one from the Crystallography Open Database"}, "values": {"band_gap_in_mBJ_in_eV": 2.3, "excess_of_the_least_direct_gap_over_the_band_gap_in_mBJ_in_eV": 0}, "notes_on_the_results": {"notes": ["Band gap in mBJ, by VASP, on the structure that r²SCAN+rVV10 gave: 2.30 eV, direct, at Γ.", "The potential's strength c, which follows from the cell's mean of |∇ρ|/ρ, is 1.25. Becke and Johnson's own potential has c = 1.", "Band gap in r²SCAN+rVV10 itself, by our DFT code in the ground state: 1.91 eV, direct, at Γ."]}, "run_times": {"this_calculation": ["VASP, mBJ ground state and band-edge search (72 atoms, 4 k-points): 3.0 h on 60 vCPUs (Intel Xeon)."]}}